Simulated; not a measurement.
{"formula": "NbCrB", "space_group": "Pnma", "property": "Bader charges", "method": {"name": "r²SCAN, with Bader's analysis of the density", "program": "our DFT code", "known_error": "In our tests on over 100 crystals, our DFT code's and VASP's mean charges of an element differed by 0.01 e in the median, and by about 0.3 e at most, in perchlorates, where our DFT code's match a calculation with all the electrons."}, "notes": ["A Bader charge is not an oxidation state: in a salt it's usually smaller, and in an alloy it also counts how the atoms share the space.", "Our own script averages the atoms' charges, and gives any maximum of the density on a bond between two like atoms of a non-metal or metalloid to those atoms.", "Electrons between the atoms, as in an electride, count as an atom's unless the density has a maximum there.", "The remaining notes are on the crystal's structure and ground state.", "r²SCAN puts the magnetic metals Cr, Fe and Co too low in energy beside many of their compounds, so one that has been made can seem unstable, most of all where that element is among its competing phases."], "values": {"mean_charges_e": {"Nb": 1.12, "Cr": 0.33, "B": -1.45}, "mean_basin_volumes_Å3": {"Nb": 12.8, "Cr": 10.5, "B": 11.0}}, "structure": {"cell": {"a": 6.016, "b": 3.14, "c": 7.269}, "sites": [["Nb", "4c", 0.0374, 0.25, 0.1711], ["Cr", "4c", 0.1323, 0.25, 0.5561], ["B", "4c", 0.2622, 0.25, 0.8629]], "relaxed_in": "r²SCAN", "starting_structure": "a calculated one from the Open Quantum Materials Database"}, "ground_state": {"method": "r²SCAN", "program": "our DFT code", "energy_above_hull_meV_per_atom": 86, "magnetic_order": "none"}, "run_times": {"this_property": ["Our DFT code, r²SCAN single point with Bader charges (12 atoms, 660 k-points): 62 s on 4 vCPUs (AMD EPYC)."]}}